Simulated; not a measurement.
{"formula": "BaBiSbO6", "space_group": "P-31c", "property": "point defect", "of": {"defect": "Ba vacancy"}, "method": {"name": "HSE06 supercell at one k-point, with the atoms held where r²SCAN left them after a search in PBEsol, and corrected for its size", "program": "VASP 6.6.1, with our DFT code for the band gap and the permittivities, and pydefect 0.10.1 for the correction"}, "notes": ["Charges from +4 to −2 were calculated, in a supercell of 54 atoms whose images lie 9.5 Å apart. There, at one mean-value k-point, away from Γ, VASP relaxed 37 defect structures with PBEsol, and then, with r²SCAN, the best at each charge that the defect held. A relaxation stops, often at its first step in the second functional, once it is predicted to gain under 4 meV more in the first or 8 meV in the second, and that gain is counted. One that runs out of steps may have up to 50 meV left. The size correction (after Kumagai and Oba) uses a static permittivity of 8.1 to 11.6 by axis.", "The remaining notes are on the crystal's structure and ground state.", "The gap in r²SCAN is typically 20 to 30% too narrow, by our tests."], "caution": "Some of these results are doubtful; see the notes after them.", "structure": {"cell": {"a": 5.469, "c": 11.574}, "sites": [["Ba", "2b", 0, 0, 0], ["Bi", "2c", "1/3", "2/3", 0.25], ["Sb", "2d", "2/3", "1/3", 0.25], ["O", "12i", 0.0149, 0.39, 0.6507]], "relaxed_in": "r²SCAN", "starting_structure": "a calculated one from the Alexandria database"}, "values": {"stable_charges": null, "transition_levels": null}, "ground_state": {"method": "r²SCAN", "program": "our DFT code", "energy_above_hull_meV_per_atom": 3, "magnetic_order": "none"}, "notes_on_the_results": {"notes": ["VASP then ran HSE06 on eight of the defect's structures and on the perfect cell, with the atoms held. Those are the states that were stable in r²SCAN or might become so, and the hybrid hasn't tested any other charge. The valence-band top is the perfect cell's highest level, moved by r²SCAN's step from its k-point to the true top, and the gap of 3.4 eV is HSE06's by our DFT code. These values leave out spin–orbit coupling, which widens the ground state's gap by 0.03 eV.", "Its levels in HSE06 aren't settled, since not every run finished soundly.", "Counting from the valence-band top, the study from r²SCAN's energies, in the same gap, has (+4/+3) at 0.07 eV; (+3/+1) at 1.32 eV; (+1/−2) at 1.52 eV. Not all of that study's levels are settled.", "These further numbers aren't settled. By HSE06's own states, at +4, +3, +2, +1, 0, −1 and −2, the metastable (−1/−2) lies 1.12 eV above the valence-band top, (+3/+1) lies 1.34 eV above the valence-band top and (+1/−2) lies 1.59 eV above the valence-band top."], "on_the_method": {"known_error": "This sort of defect wasn't checked systematically, but donors' levels deeper than 0.1 eV were 0.3 eV from measured ones on average, and anion vacancies' 0.5 eV."}}, "run_times": {"this_property": ["Our DFT code, r²SCAN single point (18 atoms, 48 k-points): 9 s on 4 vCPUs (AMD EPYC).", "Our DFT code, HSE06 single point with band energies (18 atoms, 48 k-points, bands at 1 k-point): 61 s on 16 vCPUs (AMD EPYC).", "Our DFT code, r²SCAN single point with band energies (18 atoms, 75 k-points, bands at 4 k-points): 12 s on 4 vCPUs (AMD EPYC).", "Our DFT code, r²SCAN DFPT Γ-point phonons, permittivity and Born charges with their ground state (18 atoms, 75 k-points, further k-points of its own for the field's response): 55 s on 16 vCPUs (AMD EPYC).", "pydefect, finite-size charge corrections, 52 runs: 2 to 4 s each on 4 vCPUs, summing to 2.4 min.", "Its runs, timed or not, include those on the perfect crystal, and the semilocal search for the defect's structures."]}}